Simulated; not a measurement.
{"what": "The least recoil energy that knocks AlF off a surface, as in sputtering and in the ion step of plasma atomic layer etching", "surface": "bare Al(111), then modified (added F: 1 in the cell, or 1.2 per nm²)", "kick": "It's given to the group AlF, led by its Al, along the outward normal. All its atoms get the same velocity, whereas a real collision usually hits one. Of a recoil of the Al alone, only 59% would be the motion of the group as a whole, so its threshold could be quite different.", "series": "Other records change the material, its ending, the modifier, its coverage, the kicked atoms or the angle.", "method": "Born–Oppenheimer molecular dynamics in plane-wave PAW DFT, with r²SCAN in VASP, a cutoff of 400 eV and no dipole correction. It has a shifted 2×2 mesh, Gaussian smearing of 0.2 eV, whose free energy it follows, and the PAW files Al and F.", "search": "The kicked atoms are given one common velocity, and the rest start still, at 0 K. Velocity Verlet moves them on VASP's forces, with no thermostat and a time step that keeps each move under about 0.1 Å. As bonds stretch, the electrons are solved again from spin-polarised starts, and a lower state is taken. A trial near the threshold then goes back to about where that state became the lower. The energy that it still gains is added to the outward motion of the kicked atoms and their ligands. A trial ends once the leading atom has turned back, or has come clear, with whatever it carries, by 2.5 Å more than the covalent radii's sum and at least 4 Å, or by 0.8 Å less once it's over the whole slab and pulled by under 0.2 eV/Å. One that does neither in 1.6 ps or 700 steps, or that nears the slab's next image, counts as not leaving. One that is clear counts as leaving if it has energy to spare. That is its kinetic energy along the normal, less the binding that remains and the numerical drift of the total energy, of which a hot molecule, or one with atoms that weren't kicked, is charged only its rise's share. The binding comes from the slab and the fragment calculated apart, each neutral and as it stands. Kicks are tried until one that takes it off and one that doesn't lie within 6%. That assumes that a stronger kick never does less, which can fail where the atom runs into others or can take them with it. Where that seemed likely, a weaker kick was tried too.", "limits": "This is one site and one direction, and counts only the first flight. What leaves is taken to be neutral, and the electrons stay in their lowest state that was found. Their total spin is free to change, which a real flight may be too quick for, and would then cost more. There are no vibrations, which would spread the threshold, and no spin–orbit coupling, which would lower it for a heavy open-shell atom. It isn't the ion energy at which sputtering begins, since an ion passes on only part of its energy, and that has to be turned outwards.", "check_against_measurements": "Three thresholds in r²SCAN were checked against electron-beam damage. A threshold's largest part is the energy to free an atom, which was checked by 24 elements' cohesive energies, without zero-point or spin–orbit terms. In r²SCAN those are a mean of 0.36 eV (6%) off, and the differences between elements 0.51 eV (25%), of which 94% have the right sign. The three thresholds meet the marks that were set beforehand, but those differences miss theirs, of 20%, so a comparison between elemental solids is rough. Al's own cohesive energy is 3.61 eV, 6.5% over the measured one (Kittel, 2005). Its bonds to other elements weren't checked.", "slab": "Al₆₀F, over 83 Å². The slab was cut from the bulk crystal, with 5 atomic layers. The lowest 2 are held at the bulk's places. The modified layer is the lowest, in r²SCAN+rVV10 in our DFT code, of those that learned potentials proposed after 6,128 trial structures. A plasma leaves a layer that is less ordered, and often thicker. Its lattice is r²SCAN+rVV10's, from our DFT code. Its free atoms were relaxed in r²SCAN in VASP, to a largest force of 0.03 eV/Å.", "threshold_in_r²SCAN": {"eV": 2.56, "between_eV": [2.436, 2.57], "found": "where the spare energy vanishes, by interpolation", "the_Al_leaves_just_above_it_as": "AlF", "ratio_to_the_frozen_removal_energy": 1.11}, "the_kicked_atoms": {"about": "In r²SCAN, before the kick. Bonds are judged by distance, up to 1.25 times the covalent radii's sum, but none is counted between a compound's cations, and only one for an H on a non-metal. Bader's charges scatter by about 0.1 e between like atoms.", "kicked_mass_Da": 46.0, "depth_of_the_Al_under_the_highest_atom_Å": 1.69, "bonds_to_the_rest_Å": {"Al–Al": [2.86, 2.86, 2.87, 2.87, 2.87, 2.87]}, "bonds_within_the_group_Å": {"Al–F": [1.69]}, "Bader_charges_e": {"the_kicked_Al": 1.01, "the_whole_group": 0.12, "mean_of_the_atoms_that_hold_it": {"Al": -0.02}}}, "frozen_removal_energy": {"about": "The energy to take the kicked atoms far away with every atom frozen, theirs and the slab's, as single points on the r²SCAN structure. The slab and the free atoms are each neutral, and each the lowest that a few starting spins led to. The other methods start from r²SCAN's electronic states, and only rVV10 has long-range dispersion. Nothing relaxes, so it's more than a desorption energy.", "eV": {"r²SCAN": 2.3, "r²SCAN+rVV10": 2.48, "PBEsol": 2.39, "RPBE": 1.75}, "the_methods": "agree that it costs energy", "spread_eV": 0.73, "spread_%_of_r²SCAN's": 31.8, "moments_in_r²SCAN_μB": {"free AlF": 0, "the slab that is left": 0.1}}, "trials_in_r²SCAN": [{"kick_eV": 2.436, "outcome": "AlF comes clear, but would fall back", "after_fs": 175, "steps_calculated": 56, "highest_rise_of_the_group's_centre_Å": 2.93, "kinetic_energy_along_the_normal_eV": 0.07, "binding_that_remains_eV": 0.2, "spare_eV": -0.13, "drift_of_the_total_energy_%_of_the_kick": -0.1}, {"kick_eV": 2.57, "outcome": "AlF leaves", "after_fs": 170, "steps_calculated": 55, "highest_rise_of_the_group's_centre_Å": 3.11, "kinetic_energy_along_the_normal_eV": 0.16, "binding_that_remains_eV": 0.16, "spare_eV": 0.01, "drift_of_the_total_energy_%_of_the_kick": -0.8}, {"kick_eV": 2.711, "outcome": "AlF leaves", "after_fs": 133, "steps_calculated": 44, "highest_rise_of_the_group's_centre_Å": 2.95, "kinetic_energy_along_the_normal_eV": 0.37, "binding_that_remains_eV": 0.21, "spare_eV": 0.15, "drift_of_the_total_energy_%_of_the_kick": 0.3}, {"kick_eV": 3.519, "outcome": "AlF leaves", "after_fs": 106, "steps_calculated": 38, "highest_rise_of_the_group's_centre_Å": 3.15, "kinetic_energy_along_the_normal_eV": 1.19, "binding_that_remains_eV": 0.17, "spare_eV": 1.01, "drift_of_the_total_energy_%_of_the_kick": 0.5}], "the_slowest_flight_that_left": {"about": "In r²SCAN, after the kick of 2.57 eV. The rise, the kinetic energy and the pull are along the normal, for the centre of mass of the kicked atoms with any ligands that hung on them, less any that have broken away. Their moment is that within the PAW spheres, which hold only part of it.", "columns": ["fs", "rise_Å", "kinetic_energy_eV", "the_cell's_potential_energy_eV", "pull_back_eV_per_Å", "moment_μB"], "rows": [[16.17, 0.53, 2.45, 0.12, 0.45, 0.0], [33.45, 1.06, 1.99, 0.53, 1.21, 0.0], [52.62, 1.56, 1.33, 1.14, 1.37, 0.0], [75.51, 2.03, 0.74, 1.74, 1.08, 0.0], [108.2, 2.51, 0.35, 2.08, 0.5, 0.0], [157.23, 3.0, 0.18, 2.25, 0.2, 0.0]], "hardest_pull_eV_per_Å": 1.39, "at_a_rise_of_Å": 1.48, "as_AlF_comes_clear": {"angle_from_the_normal_deg": 2, "kinetic_energy_of_its_sideways_motion_eV": 0.0, "kinetic_energy_of_its_rotation_and_vibration_eV": 0.0, "kinetic_energy_of_the_slab_eV": 0.09, "largest_move_of_an_atom_of_the_slab_Å": 0.19}}, "tests_of_the_method": {"The frozen removal energy in r²SCAN on a shifted 4×4 mesh": {"eV": 2.38, "difference_eV": 0.08, "difference_%": 3.3}}, "structure": {"about": "In Å, with atoms counted from 0.", "cell": [[9.77, 0.0, 0.0], [-4.885, 8.461, 0.0], [0.0, 0.0, 25.4]], "symbols": ["Al", "Al", "Al", "Al", "Al", "Al", "Al", "Al", "Al", "Al", "Al", "Al", "Al", "Al", "Al", "Al", "Al", "Al", "Al", "Al", "Al", "Al", "Al", "Al", "Al", "Al", "Al", "Al", "Al", "Al", "Al", "Al", "Al", "Al", "Al", "Al", "Al", "Al", "Al", "Al", "Al", "Al", "Al", "Al", "Al", "Al", "Al", "Al", "Al", "Al", "Al", "Al", "Al", "Al", "Al", "Al", "Al", "Al", "Al", "Al", "F"], "positions": [[-1.628, 2.82, 2.0], [-1.628, 5.64, 2.0], [-4.071, 7.051, 2.0], [0.814, 1.41, 2.0], [0.814, 4.23, 2.0], [3.256, 0.0, 2.0], [3.256, 2.82, 2.0], [3.256, 5.64, 2.0], [0.814, 7.051, 2.0], [5.699, 1.41, 2.0], [5.699, 4.23, 2.0], [8.141, 0.0, 2.0], [-0.814, 1.41, 4.303], [-0.814, 4.23, 4.303], [-3.256, 5.64, 4.303], [1.628, 0.0, 4.303], [1.628, 2.82, 4.303], [-0.814, 7.051, 4.303], [4.071, 1.41, 4.303], [4.071, 4.23, 4.303], [1.628, 5.64, 4.303], [6.513, 0.0, 4.303], [6.513, 2.82, 4.303], [4.071, 7.051, 4.303], [-0.005, -0.008, 6.666], [-0.006, 2.813, 6.668], [-2.447, 4.228, 6.67], [-2.445, 7.046, 6.683], [2.438, 1.399, 6.664], [-0.004, 5.633, 6.666], [4.878, -0.009, 6.664], [4.881, 2.814, 6.67], [2.441, 4.216, 6.682], [2.439, 7.041, 6.668], [7.315, 1.402, 6.682], [4.885, 5.635, 6.67], [-4.077, 7.044, 9.028], [0.799, 1.397, 9.024], [-1.639, 2.804, 9.028], [-1.631, 5.632, 9.028], [3.263, 0.012, 9.064], [0.81, 4.211, 9.029], [0.811, 7.031, 9.024], [5.663, 1.4, 9.069], [3.265, 2.784, 9.069], [3.248, 5.623, 9.028], [8.127, -0.013, 9.03], [5.693, 4.22, 9.029], [-3.258, 5.637, 11.377], [1.617, -0.003, 11.367], [-0.821, 1.405, 11.375], [-0.815, 4.224, 11.384], [-0.811, 7.04, 11.367], [1.614, 2.814, 11.363], [1.627, 5.632, 11.375], [6.515, -0.016, 11.363], [4.07, 1.409, 11.831], [4.076, 4.229, 11.371], [4.066, 7.047, 11.384], [6.509, 2.824, 11.371], [-0.819, 9.862, 13.519]], "held_atoms": [0, 1, 2, 3, 4, 5, 6, 7, 8, 9, 10, 11, 12, 13, 14, 15, 16, 17, 18, 19, 20, 21, 22, 23], "kicked_atoms": [56, 60], "direction_of_the_kick": [0, 0, 1], "moves_of_over_0.2_Å_by_the_end_of_the_trial_at_2.57_eV": {"Al 56": [0.03, 0.06, 3.12], "F 60": [0.0, -0.01, 3.1]}}, "run_times": ["r²SCAN relaxation in VASP (61 atoms): 692 s on 32 vCPUs (AMD EPYC).", "single point in VASP (r²SCAN), 8 runs (59 to 61 atoms): 92 to 653 s each on 32 vCPUs (AMD EPYC, Intel Xeon).", "single points of a free atom or molecule in VASP, in several spin states (r²SCAN), 5 runs (2 atoms): 22 to 60 s each on 16 vCPUs (AMD EPYC, Intel Xeon).", "a leg of a r²SCAN trajectory in VASP, 4 runs (61 atoms): 1,731 to 2,370 s each on 32 vCPUs (AMD EPYC, Intel Xeon).", "single points in VASP (r²SCAN, r²SCAN+rVV10, PBEsol, RPBE), 2 runs (59 to 61 atoms): 132 to 148 s each on 32 vCPUs (AMD EPYC, Intel Xeon).", "single points of a free atom or molecule in VASP, in several spin states (r²SCAN, r²SCAN+rVV10, PBEsol, RPBE) (2 atoms): 49 s on 16 vCPUs (Intel Xeon).", "r²SCAN single point in VASP, with Bader's charges by critic2 (61 atoms): 208 s on 32 vCPUs (AMD EPYC)."]}